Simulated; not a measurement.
{"formula": "Pd3Ag4Au2", "space_group": "C2/m", "property": "electric field gradients and quadrupole couplings", "method": {"name": "r²SCAN", "program": "our DFT code", "known_error": "These runs use's own PAW data, which differ from the ground state's."}, "notes": ["The gradients are for atoms at rest. Vzz is the tensor's principal value of largest size. A coupling is the size of eQVzz/h, for the isotope's tabulated quadrupole moment Q (Stone, IAEA, INDC(NDS)-0833, 2021). A site's number counts its element's sites in the structure's order.", "Spin–orbit coupling is left out, which can move the gradients at and beside Au. In our tests it moved some heavy elements' by next to nothing, and Bi's in Bi₂Se₃ by over half."], "values": {"sites": {"Pd1": {"Vzz_1e21_V_per_m2": 1.85, "asymmetry": 0.78, "isotope": "105Pd", "quadrupole_coupling_size_MHz": 29.6, "highest_NQR_line_MHz": 8.12}, "Pd2": {"Vzz_1e21_V_per_m2": null}, "Ag1": {"Vzz_1e21_V_per_m2": 2.17, "asymmetry": 0.07}, "Ag2": {"Vzz_1e21_V_per_m2": -0.96, "asymmetry": 0.46}, "Au": {"Vzz_1e21_V_per_m2": -4.4, "asymmetry": 0.61, "Vzz_axis": "towards a neighbouring Pd", "isotope": "197Au", "quadrupole_coupling_size_MHz": 58.2, "highest_NQR_line_MHz": 30.8}}}, "structure": {"cell": {"a": 11.918, "b": 4.085, "c": 6.409, "beta": 108.23}, "sites": [["Pd", "2a", 0, 0, 0], ["Pd", "4i", 0.4423, 0, 0.6623], ["Ag", "4i", 0.1087, 0, 0.6681], ["Ag", "4i", 0.338, 0, 0.0018], ["Au", "4i", 0.2196, 0, 0.3295]], "relaxed_in": "r²SCAN", "starting_structure": "a calculated one from the Alexandria database"}, "ground_state": {"method": "r²SCAN", "program": "our DFT code", "energy_above_hull_meV_per_atom": 8, "magnetic_order": "none"}, "notes_on_the_results": {"notes": ["In 10²¹ V/m², Vzz comes out as −0.25 (asymmetry 0.46) at Pd2. That isn't given as a value, since it changes much with the k-points.", "By Löwdin's projections in our DFT code, Au's d orbitals hold 9.78 electrons, and dxy + dx²−y² − (dxz + dyz)/2 − dz² is +0.01, with z along the axis of Vzz. These counts move charge from anions to cations, so they compare only between sites with like neighbours, and to about 0.03 electron. A positive imbalance makes Vzz more positive, but uneven p orbitals, which aren't counted, often outweigh it.", "The gradient at Pd1 is what is left of large parts that cancel. In our repeats of gradients over 0.3 × 10²¹ V/m² that passed our other checks, our DFT code's and VASP's sizes differed by over a quarter at 3 of 36 sites of Pd.", "The gradient at Au is less sure than the known error says. Those of linear gold(I) were 11 to 38% too small, and those of square-planar gold(III) up to 1.9 mm/s off, most of all where the measured one is near zero.", "At Pd1, Ag1 and Ag2, a coarser mesh of k-points may change the gradient by up to a quarter, or by 0.04 × 10²¹ V/m² where it is small."]}, "run_times": {"this_property": ["Our DFT code, r²SCAN single point with electric field gradients (9 atoms, 2,640 k-points): 80 s on 16 vCPUs (Intel Xeon).", "Our DFT code, r²SCAN single point with electric field gradients on a coarser k-mesh as a check (9 atoms, 1,440 k-points): 29 s on 16 vCPUs (Intel Xeon).", "Our DFT code, r²SCAN single point (9 atoms, 672 k-points): 19 s on 16 vCPUs (AMD EPYC).", "Together these used 34 vCPU-minutes."]}}